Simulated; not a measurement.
{"formula": "C18H16N14O2Zn", "space_group": "P-1", "property": "refractive index and optical absorption", "method": {"name": "r²SCAN+rVV10 by independent particles, moved to HSE06's gap, without excitons, local fields, phonons or spin–orbit coupling", "program": "dft", "known_error": "In our tests on 54 crystals with direct gaps over 1.2 eV, it missed the refractive index measured below the gap by 3% on average, while Abbe numbers were about a quarter too high, and absorption near the edge was often only half the measured."}, "notes": ["Local fields would lower the index and the absorption most for light polarised perpendicular to its chains.", "The onsets share the error of HSE06's gap. In our tests on 150 semiconductors to which it gave 1 to 4 eV, HSE06 missed the measured gap by 0.3 eV on average, and was up to about 1 eV too narrow in ionic ones.", "Coordinates of k are in the reciprocal axes of the conventional cell.", "The remaining notes are on the crystal's structure and ground state.", "The gap in r²SCAN+rVV10 is typically 20 to 30% too narrow, by our tests."], "values": {"refractive_index_at_long_wavelengths": 1.87, "electronic_permittivity": 3.49, "refractive_index_at_589_nm": 1.93, "refractive_index_at_589_nm_by_polarisation": {"at 34° from a": 1.58, "at 40° from b": 1.93, "at 50° from b": 2.23}, "birefringence_at_long_wavelengths": 0.552, "birefringence_at_589_nm": 0.651, "abbe_number": 17, "onset_of_direct_absorption_at_1_per_μm_eV": 4.04, "onset_above_band_gap_eV": 0.04, "onset_of_direct_absorption_at_10_per_μm_eV": 4.14, "direct_absorption_at_589_nm_per_μm": 0, "efficiency_of_an_ideal_solar_cell_0.5_μm_thick_by_direct_absorption_percent": 0.0}, "structure": {"cell": {"a": 7.271, "b": 7.581, "c": 9.31, "alpha": 99.72, "beta": 96.35, "gamma": 110.29}, "sites": [["Zn", "1a", 0, 0, 0], ["C", "2i", 0.0747, 0.0737, 0.3362], ["C", "2i", 0.1166, 0.3416, 0.2793], ["C", "2i", 0.2577, 0.7154, 0.5052], ["C", "2i", 0.2728, 0.5456, 0.5329], ["C", "2i", 0.3587, 0.8871, 0.6087], ["C", "2i", 0.3827, 0.5451, 0.6649], ["C", "2i", 0.4041, 0.9262, 0.158], ["C", "2i", 0.4768, 0.8906, 0.7395], ["C", "2i", 0.484, 0.7177, 0.767], ["O", "2i", 0.1919, 0.2392, 0.9229], ["N", "2i", 0.0501, 0.1545, 0.2196], ["N", "2i", 0.1529, 0.199, 0.4633], ["N", "2i", 0.1701, 0.7025, 0.9981], ["N", "2i", 0.1792, 0.3705, 0.4255], ["N", "2i", 0.2347, 0.8898, 0.0629], ["N", "2i", 0.294, 0.6295, 0.0501], ["N", "2i", 0.4437, 0.7656, 0.1512], ["H", "2i", 0.0289, 0.9203, 0.3255], ["H", "2i", 0.1234, 0.4528, 0.2194], ["H", "2i", 0.1677, 0.7136, 0.4037], ["H", "2i", 0.2249, 0.3763, 0.9699], ["H", "2i", 0.3115, 0.2332, 0.8857], ["H", "2i", 0.3486, 1.0198, 0.5872], ["H", "2i", 0.3917, 0.4118, 0.6857], ["H", "2i", 0.4284, 0.2814, 0.131]], "relaxed_in": "r²SCAN+rVV10", "starting_structure": "a measured one from the Crystallography Open Database"}, "ground_state": {"method": "r²SCAN+rVV10", "program": "dft", "energy_above_hull_meV_per_atom": 235, "magnetic_order": "none"}, "notes_on_the_results": {"notes": ["Every transition is moved up by 0.74 eV, which makes the least direct gap 4.03 eV, as in HSE06. The band gap in HSE06 is 4.00 eV, and without phonons nothing is absorbed between the two.", "The transition across r²SCAN+rVV10's least direct gap, at the zone-boundary point k = (0, 0.5, 0), is forbidden or nearly so: its Kane energy 2|p|²/m is under 0.01 eV. The first transition at that point whose mean Kane energy is 1 eV or more lies 0.36 eV higher.", "Some polarisation reaches 1 per μm at 4.03 eV, and at 4.42 eV all of them do, a spread of 0.40 eV. The first polarisation lies at 51° from b and the last at 41° from c, 87° apart.", "Up to 11 eV, the mean ε₂, smoothed, has peaks of 6.5 at 4.4 eV, 3.4 at 5.9 eV, 2.6 at 7.4 eV and 2.3 at 8.2 eV."]}, "run_times": {"this_property": ["HSE06 single point with band energies (51 atoms, 18 k-points, bands at 7 k-points): 46 s on 16 vCPUs (AMD EPYC).", "r²SCAN+rVV10 single point with independent-particle optics, 2 runs (51 atoms, 48 k-points): 28 s (1 k-point for the optics, 70 empty bands) and 7.2 min (118 empty bands) on 16 vCPUs (AMD EPYC).", "Together these used 2.3 vCPU-hours."]}}